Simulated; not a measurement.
{"formula": "Cu6GaO8Cl", "space_group": "Fm-3m", "property": "magnetic ground state among collinear orders", "method": {"name": "r²SCAN", "program": "dft", "known_error": "On insulators without a U in our tests, it told rightly whether a magnet has a net moment or is an antiferromagnet in 124 of 135, missed measured ordered moments by 0.4 μB on average, and gave an order to 9 of 22 that really have none. Its competing phases and elements may have used any of our builds. Put on one zero, their energies agreed within 0.13 meV per atom in nine of ten, but about one magnetic run in fifty ended in another state."}, "notes": ["The moments are spins alone, and a site's is that within a sphere whose radius is about 0.4 of its atom's shortest bond."], "caution": "Some of these results are doubtful; see the notes after them.", "structure": {"cell": {"a": 8.971}, "sites": [["Cu", "24d", 0, 0.25, 0.25], ["Ga", "4a", 0, 0, 0], ["Cl", "4b", 0.5, 0.5, 0.5], ["O", "32f", 0.1389, 0.1389, 0.1389]], "relaxed_in": "r²SCAN", "starting_structure": "a calculated one, made by putting other elements into a structure from the Materials Project or the Crystallography Open Database and relaxing it with the learned potential PET-OMat"}, "values": {"magnetic_order": "antiferromagnetic", "kind_of_order_is_decided_in_this_method": true, "net_moment_μB_per_formula_unit": 0.0, "site_moments_μB": {"Cu": {"from": -0.54, "to": 0.54}, "O": [0.15, -0.15, 0.08, -0.08, 0.03, -0.03]}, "list_of_orders": [{"order": "parallel spins", "energy_meV_per_magnetic_atom": 0}, {"order": "spins opposed in 1/3 of the Cu–Cu pairs at 3.17 Å and 1/3 at 4.49 Å", "energy_meV_per_magnetic_atom": 4.1}, {"order": "the ground state's order (spins opposed in 5/12 of the Cu–Cu pairs at 3.17 Å and half at 4.49 Å)", "energy_meV_per_magnetic_atom": 4.1}, {"order": "spins opposed in 2/3 of the Cu–Cu pairs at 3.17 Å and none at 4.49 Å", "energy_meV_per_magnetic_atom": 6.4}]}, "ground_state": {"method": "r²SCAN", "program": "dft", "energy_above_hull_meV_per_atom": 0}, "notes_on_the_results": {"notes": ["By their coarse meshes of k-points, the list's energies can be several meV off.", "Spins are opposed in half of the Cu–Cu pairs at 3.17 Å and in half at 4.49 Å.", "This is the lowest state found from ten collinear starts. The list's distances and energies, per magnetic atom, are from rougher runs with fewer k-points, on the structure relaxed from parallel spins. With the two compared states relaxed and with the full k-points, this state lies 3.7 meV per magnetic atom below parallel spins. The list leaves out further states, from +9.9 up. The atoms that count as magnetic here are 5/6 of the Cu.", "In its magnetic order, a distortion strains the crystal by up to 1.4% and shifts atoms by up to 0.08 Å, which is averaged out in the structure that is given. Before that averaging, 2/3 of Cu has 4 O (2 at 1.87, 1 at 1.88 and 1 at 1.89 Å), 1/6 has 4 O at 1.85 Å and 1/6 has 4 O (1 at 1.91 and 3 at 1.92 Å).", "Without a U, the gap in r²SCAN of a compound with moments on an open d shell can be several times too narrow."]}}